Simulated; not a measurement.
{"case": "P in place of Si at the interface of SiO₂ on 4H-SiC(0001)", "method": "The results below are calculated by density functional theory, and not measured. Each follows the name of its functional. The learned potential PET-MAD relaxed 130 starting structures. From its lowest and displacements of the best, r²SCAN in our DFT code (PAW, 500 eV, Gaussian smearing of 0.1 eV) relaxed 28 to 0.02 eV/Å on a shifted 3×3 k-mesh, and gave the listed sites' values on 6×6. The slab has a dipole correction. Its two ends are held, at the distance that PET-MAD's relaxation or else the clean cell gave, unless r²SCAN's stress across it was over 0.3 GPa and so reset that. HSE06, also in our DFT code, ran on the whole cell at r²SCAN's structures. Its value is its difference from r²SCAN on 3×3, added to r²SCAN's. Taking that on 2×2 instead moves the energies and shifts that are given by up to 0.10 eV. A site has spin only where a moment is given, but HSE06 also allows it on the others that have no wide gap. Nothing has spin–orbit coupling.", "check_against_measurements": "This method failed its check against measurements: at Si/SiO₂, r²SCAN missed six segregation energies from silicon's interior by 0.46 eV (root mean square), binding all five donors and acceptors 0.4 to 0.5 eV too weakly, and HSE06 did no better. Four energies that involve the oxide's interior put the dopant 2.5 to 4.6 eV too high there, and five potential steps missed measured changes in the band offset, mostly at unknown densities of dopant, by 1.06 eV, against 0.64 eV for guessing no change. No measurement tested the offsets themselves, which site is lowest, or any interface but SiO₂ on Si and on SiC.", "numerical_checks": "In 13 cases at insulators, r²SCAN single points in VASP came within 0.06 eV of our DFT code's for one segregation energy each and any shift, and a finer k-mesh moved those by up to 0.03 eV. A longer search found one lower site for that energy, of N by 0.18 eV, and a form of Se in Si that only a dense sheet can take.", "limits": "This is one ordered interface at 0 K, with one dopant atom in each cell. It has no steps, dislocations, vacancies, clusters or second phases, which can dominate a real sample, and nothing tests whether so much of the dopant would dissolve.", "interface": "Calculated figures here are r²SCAN's, unless another method is named. The slab has 24 Å of 4H-SiC(0001), at r²SCAN's lattice constant (a = 3.077 Å), under 14 Å of SiO₂. This is its Si face, with no excess carbon. Its top bilayer is turned against the next, so the outer C plane is on a hexagonal site. The oxide strains that face, and stretches some Si–C bonds to 1.95 Å, against 1.89 in the crystal. The crystal is polar, and the clean slab has no carriers to screen that, so an electron's energy in it rises by 0.20 eV/nm towards the oxide. A dopant's carriers can screen this field, which then adds to its shift. The oxide is one small network of SiO₄ tetrahedra, of about 2.3 g/cm³ on average, which stands in for the glass but repeats with the cell. The middle of its widest cage is about 3.1 Å from the nearest atom. No bond dangles, and hydrogen closes both outer faces. The cell has seven Si atoms that bond both to O and to the semiconductor, with which they are counted. They lie in one plane, and each has one O neighbour. It is from 192 networks that were annealed by switching bonds under a model of springs. Of the denser ones, the learned potential PET-MAD picked and annealed four of low energy, and r²SCAN's energies chose among those. A real interface has many local structures, and this is only one. It was relaxed in r²SCAN with its top free, and its outer atoms at both ends are held from then on. Two dozen coolings of 3 ps with PET-MAD, which began at 700 to 1900 K, reached no lower structure (by more than 0.015 eV, once r²SCAN had relaxed the nearest).", "definitions": "The segregation energy is that of the cell with P on the lowest site found at the interface, less that with it on the lowest found in one side's interior, both in place of Si. It is negative where the dopant prefers the interface, which reaches from about 3.6 Å under the boundary to 3.6 Å over it. The boundary is the height at which 4H-SiC, below, meets SiO₂. The energies in sites count from that lowest site at the interface. Every cell is neutral and has one dopant, so in an interior too the dopants form a sheet. Its carriers can pass to the other side, 1 to 2 nm away, so that reference isn't a bulk crystal's at a set Fermi level. The shift, or potential step, is the rise that the dopant gives to the bands of SiO₂ against those of 4H-SiC, from the electrostatic potential at each side's deep atoms. It wasn't tried in place of C or O or as an interstitial, where it may lie lower.", "warnings": ["There is no value at a lower density, so how far the results are from a lone dopant's is untested.", "Some of these results are doubtful; see the notes after them."], "dopant_density_in_1e14_per_cm2": 1.74, "segregation_energy_eV": {"from the interior of 4H-SiC": {"r2SCAN": -0.09, "HSE06": -0.09}, "from the interior of SiO₂": {"r2SCAN": null, "HSE06": null}}, "potential_step_eV": {"r2SCAN": -0.74, "HSE06": -0.74}, "lowest_site_at_the_interface": {"relaxed_in": "r2SCAN", "place": "the third atomic layer of 4H-SiC", "sort": "in place of Si", "height_over_the_boundary_A": -3.4, "neighbours": "4 C at 1.80 to 1.82 Å", "replaces_atom": 21}, "partition_energy_eV": {"inside SiO₂ less inside 4H-SiC": {"r2SCAN": null, "HSE06": null}}, "sites": [{"relaxed_in": "r2SCAN", "place": "the interior of 4H-SiC", "sort": "in place of Si", "height_over_the_boundary_A": -13.4, "neighbours": "4 C at 1.82 to 1.83 Å", "replaces_atom": 71, "counts_as_the_interface": false, "energy_eV": {"r2SCAN": 0.13}, "raises_the_upper_ends_levels_against_the_lowers_by_eV": {"r2SCAN": -0.22}}, {"relaxed_in": "r2SCAN", "place": "the interior of 4H-SiC", "sort": "in place of Si", "height_over_the_boundary_A": -10.9, "neighbours": "4 C at 1.82 Å", "replaces_atom": 57, "counts_as_the_interface": false, "energy_eV": {"r2SCAN": 0.09, "HSE06": 0.09}, "raises_the_upper_ends_levels_against_the_lowers_by_eV": {"r2SCAN": -0.28}}, {"relaxed_in": "r2SCAN", "place": "the fifth atomic layer of 4H-SiC", "sort": "in place of Si", "height_over_the_boundary_A": -5.8, "neighbours": "4 C at 1.81 to 1.82 Å", "replaces_atom": 33, "counts_as_the_interface": false, "energy_eV": {"r2SCAN": 0.05}, "raises_the_upper_ends_levels_against_the_lowers_by_eV": {"r2SCAN": -0.49}}, {"relaxed_in": "r2SCAN", "place": "the third atomic layer of 4H-SiC", "sort": "in place of Si", "height_over_the_boundary_A": -3.4, "neighbours": "4 C at 1.80 to 1.82 Å", "replaces_atom": 21, "counts_as_the_interface": true, "energy_eV": {"r2SCAN": 0.0, "HSE06": 0.0}, "potential_step_eV": {"r2SCAN": -0.74, "HSE06": -0.74}}, {"relaxed_in": "r2SCAN", "place": "the third atomic layer of 4H-SiC", "sort": "in place of Si", "height_over_the_boundary_A": -3.4, "neighbours": "4 C at 1.81 to 1.82 Å", "replaces_atom": 19, "counts_as_the_interface": true, "energy_eV": {"r2SCAN": 0.03, "HSE06": 0.03}, "potential_step_eV": {"r2SCAN": -0.74, "HSE06": -0.74}}, {"relaxed_in": "r2SCAN", "place": "the third atomic layer of 4H-SiC", "sort": "in place of Si", "height_over_the_boundary_A": -3.3, "neighbours": "4 C at 1.82 to 1.84 Å", "replaces_atom": 15, "counts_as_the_interface": true, "energy_eV": {"r2SCAN": 0.14}, "potential_step_eV": {"r2SCAN": -0.73}}, {"relaxed_in": "r2SCAN", "place": "the third atomic layer of 4H-SiC", "sort": "in place of Si", "height_over_the_boundary_A": -3.3, "neighbours": "4 C at 1.82 to 1.88 Å", "replaces_atom": 18, "counts_as_the_interface": true, "energy_eV": {"r2SCAN": 0.27}, "potential_step_eV": {"r2SCAN": -0.71}}, {"relaxed_in": "r2SCAN", "place": "the first atomic layer of 4H-SiC", "sort": "in place of Si", "height_over_the_boundary_A": -0.9, "neighbours": "1 O at 1.59 Å and 3 C at 1.79 to 1.81 Å", "replaces_atom": 5, "counts_as_the_interface": true, "energy_eV": {"r2SCAN": 0.64}, "potential_step_eV": {"r2SCAN": -1.41}}, {"relaxed_in": "r2SCAN", "place": "the interior of SiO₂", "sort": "in place of Si", "height_over_the_boundary_A": 6.6, "neighbours": "4 O at 1.57 to 1.67 Å", "replaces_atom": 156, "largest_move_of_another_atom_A": 0.6, "moment_muB": {"r2SCAN": 1.0}, "counts_as_the_interface": false, "energy_eV": {"r2SCAN": 2.74, "HSE06": 2.62}}, {"relaxed_in": "r2SCAN", "place": "the interior of SiO₂", "sort": "in place of Si", "height_over_the_boundary_A": 6.8, "neighbours": "4 O at 1.58 to 1.69 Å", "replaces_atom": 156, "moment_muB": {"r2SCAN": 1.0}, "counts_as_the_interface": false, "energy_eV": {"r2SCAN": 2.95}}], "change_in_an_electrons_potential_energy": {"about": "In r²SCAN, with the dopant on that lowest site: the median over the other atoms in slices of 4 Å, against the deep atoms of 4H-SiC.", "height_over_the_boundary_A": [-24, -22, -18, -14, -10, -6, -2, 2, 6, 10, 13], "eV": [0.05, 0.05, 0.03, -0.06, -0.19, -0.36, -0.66, -0.73, -0.74, -0.74, -0.74]}, "why_null": ["For r²SCAN's segregation energy from SiO₂, HSE06's segregation energy from SiO₂, r²SCAN's partition energy and HSE06's partition energy: such values for the interior of SiO₂ missed measurements by 2.5 eV or more, so the calculated energies in the oxide are given only in sites."], "structures": {"about": "Cartesian positions in Å, both relaxed in r²SCAN. The doped one has the lowest site at the interface, and began from PET-MAD's relaxed structure. Atoms count from 1.", "cell": [[8.1421, 0.0, 0.0], [-4.0711, 7.0513, 0.0], [0.0, 0.0, 53.0045]], "boundary_z": 31.71, "held_atoms": [127, 128, 129, 130, 131, 132, 133, 134, 135, 136, 137, 138, 139, 140, 141, 142, 143, 144, 145, 146, 147, 152, 155, 157, 167, 168, 169, 184, 185, 192, 200, 204, 209], "clean": ["Si 6.969 1.342 30.853", "Si 3.491 5.376 30.814", "Si 4.032 2.375 30.948", "Si 0.632 6.305 31.010", "Si 1.122 3.301 30.806", "Si 1.724 0.345 30.861", "Si -1.759 4.384 30.957", "C 4.659 4.025 30.287", "C 5.204 0.984 30.384", "C 1.739 4.991 30.256", "C -1.143 6.050 30.363", "C 2.331 2.001 30.229", "C -0.636 3.034 30.238", "C 4.061 7.049 30.206", "Si 4.655 4.021 28.390", "Si 5.217 0.991 28.431", "Si 1.734 5.017 28.373", "Si -1.158 6.041 28.423", "Si 2.328 2.005 28.363", "Si -0.610 3.023 28.366", "Si 4.065 7.046 28.348", "C 6.955 1.336 27.750", "C 3.482 5.356 27.740", "C 4.077 2.340 27.756", "C 0.575 6.373 27.769", "C 1.148 3.343 27.737", "C 1.749 0.322 27.743", "C -1.753 4.376 27.749", "Si 6.964 1.335 25.865", "Si 3.483 5.359 25.859", "Si 4.073 2.342 25.868", "Si 0.574 6.375 25.874", "Si 1.154 3.347 25.859", "Si 1.744 0.324 25.861", "Si -1.752 4.368 25.864", "C 2.317 6.706 25.239", "C 5.812 2.685 25.236", "C 2.902 3.680 25.236", "C 3.487 0.665 25.237", "C -0.006 4.697 25.238", "C 0.572 1.667 25.240", "C -2.916 5.702 25.230", "Si 2.319 6.708 23.346", "Si 5.811 2.682 23.345", "Si 2.903 3.685 23.345", "Si 3.486 0.665 23.345", "Si -0.005 4.697 23.346", "Si 0.575 1.671 23.347", "Si -2.914 5.702 23.342", "C 6.973 1.336 22.711", "C 3.483 5.365 22.710", "C 4.067 2.344 22.709", "C 0.576 6.373 22.709", "C 1.157 3.351 22.713", "C 1.740 0.330 22.710", "C -1.749 4.360 22.709", "Si 6.974 1.337 20.826", "Si 3.484 5.367 20.825", "Si 4.067 2.345 20.825", "Si 0.577 6.374 20.825", "Si 1.158 3.352 20.826", "Si 1.740 0.331 20.825", "Si -1.749 4.360 20.825", "C 4.648 4.024 20.198", "C 5.230 1.002 20.197", "C 1.740 5.031 20.198", "C -1.168 6.039 20.197", "C 2.322 2.009 20.198", "C -0.586 3.016 20.198", "C 4.066 7.046 20.198", "Si 4.649 4.025 18.306", "Si 5.230 1.003 18.306", "Si 1.741 5.032 18.306", "Si -1.167 6.039 18.306", "Si 2.322 2.010 18.306", "Si -0.585 3.017 18.306", "Si 4.067 7.047 18.306", "C 6.975 1.339 17.671", "C 3.486 5.368 17.671", "C 4.067 2.346 17.671", "C 0.578 6.375 17.671", "C 1.159 3.353 17.671", "C 1.741 0.331 17.671", "C -1.748 4.361 17.671", "Si 6.976 1.340 15.786", "Si 3.487 5.369 15.786", "Si 4.068 2.347 15.786", "Si 0.579 6.376 15.786", "Si 1.160 3.354 15.786", "Si 1.742 0.332 15.786", "Si -1.748 4.362 15.786", "C 2.324 6.712 15.158", "C 5.813 2.683 15.159", "C 2.905 3.690 15.159", "C 3.487 0.668 15.159", "C -0.003 4.698 15.158", "C 0.579 1.676 15.158", "C -2.911 5.705 15.159", "Si 2.325 6.714 13.267", "Si 5.814 2.684 13.267", "Si 2.906 3.692 13.267", "Si 3.488 0.670 13.267", "Si -0.002 4.699 13.267", "Si 0.580 1.677 13.267", "Si -2.910 5.706 13.267", "C 6.977 1.341 12.632", "C 3.488 5.370 12.632", "C 4.069 2.348 12.632", "C 0.580 6.378 12.632", "C 1.162 3.356 12.632", "C 1.743 0.334 12.632", "C -1.746 4.363 12.632", "Si 6.978 1.342 10.748", "Si 3.489 5.371 10.748", "Si 4.070 2.349 10.748", "Si 0.581 6.379 10.748", "Si 1.162 3.357 10.748", "Si 1.744 0.335 10.748", "Si -1.746 4.364 10.748", "C 4.652 4.028 10.119", "C 5.233 1.006 10.119", "C 1.744 5.036 10.119", "C -1.164 6.043 10.119", "C 2.326 2.014 10.119", "C -0.582 3.021 10.119", "C 4.070 7.050 10.119", "Si 4.653 4.029 8.230", "Si 5.234 1.007 8.230", "Si 1.745 5.037 8.230", "Si -1.163 6.044 8.230", "Si 2.326 2.015 8.230", "Si -0.582 3.022 8.230", "Si 0.000 0.000 8.230", "C 6.979 1.343 7.600", "C 3.489 5.372 7.600", "C 4.071 2.350 7.600", "C 0.582 6.380 7.600", "C 1.163 3.358 7.600", "C 1.745 0.336 7.600", "C -1.745 4.365 7.600", "H 6.979 1.343 6.500", "H 3.489 5.372 6.500", "H 4.071 2.350 6.500", "H 0.582 6.380 6.500", "H 1.163 3.358 6.500", "H 1.745 0.336 6.500", "H -1.745 4.365 6.500", "Si 2.563 0.728 38.638", "Si -1.927 4.699 34.192", "Si -1.188 3.222 40.634", "Si 5.130 0.750 40.092", "Si 1.075 5.121 44.798", "Si -3.069 6.797 43.094", "Si 3.057 0.269 35.656", "Si 4.075 5.127 45.480", "Si 0.881 3.168 38.466", "Si 5.266 2.321 45.052", "Si 4.109 0.319 43.062", "Si -0.133 2.640 43.527", "Si 6.067 0.109 36.012", "Si -0.469 2.518 35.672", "Si 2.620 5.672 38.613", "Si 2.238 5.508 33.497", "Si -2.927 5.690 40.315", "Si 0.506 1.630 33.084", "Si 3.608 3.040 34.085", "H 4.682 5.982 46.504", "H -0.033 5.369 45.731", "H 5.570 1.345 46.106", "O -1.750 6.455 39.523", "O 4.087 1.193 38.930", "O -1.762 4.517 32.585", "O 0.964 3.048 32.415", "O -1.464 6.823 43.211", "O 4.400 0.659 41.521", "O -0.224 3.769 39.466", "O 3.928 2.509 32.571", "O 2.598 6.550 34.653", "O 0.910 6.026 32.643", "O -2.345 4.309 40.908", "O 1.534 0.516 32.488", "O 0.241 2.743 37.068", "O 2.285 0.479 37.065", "O -1.512 2.813 44.337", "O 4.529 5.576 43.989", "O 0.378 1.120 43.651", "O 2.001 4.269 38.153", "O 3.469 5.469 32.439", "O -3.492 6.573 41.548", "O -0.336 3.011 41.977", "O 0.444 6.744 36.070", "O 4.530 3.593 45.716", "O -1.804 6.224 34.747", "O 2.324 4.043 34.214", "O -0.728 3.915 34.934", "O 4.848 3.941 34.616", "O 3.303 1.703 34.938", "O 1.051 6.228 43.601", "O 7.148 1.357 32.490", "O 2.467 5.239 45.605", "O 0.491 1.647 34.682", "O 6.319 1.827 40.148", "O 2.778 6.615 37.312", "O 4.284 1.660 43.942", "O 1.674 6.361 39.721", "O 1.541 1.866 39.154", "O 4.055 5.384 39.257", "O 6.295 1.707 35.925", "O 0.965 3.634 44.163"], "doped": ["Si 6.959 1.364 30.836", "Si 3.488 5.372 30.803", "Si 4.036 2.384 30.952", "Si 0.635 6.316 31.017", "Si 1.124 3.309 30.813", "Si 1.744 0.355 30.846", "Si -1.756 4.392 30.966", "C 4.665 4.034 30.297", "C 5.203 0.992 30.388", "C 1.738 5.001 30.266", "C -1.139 6.054 30.370", "C 2.335 2.014 30.236", "C -0.631 3.045 30.244", "C 4.064 7.059 30.144", "Si 4.668 4.024 28.400", "Si 5.208 0.991 28.440", "Si 1.723 5.038 28.382", "Si -1.161 6.028 28.432", "Si 2.328 2.024 28.369", "Si -0.591 3.036 28.373", "P 4.067 7.052 28.343", "C 6.993 1.299 27.780", "C 3.501 5.416 27.771", "C 4.078 2.346 27.768", "C 0.562 6.384 27.781", "C 1.162 3.359 27.750", "C 1.696 0.314 27.774", "C -1.751 4.366 27.759", "Si 6.971 1.333 25.861", "Si 3.486 5.375 25.856", "Si 4.072 2.346 25.879", "Si 0.570 6.379 25.882", "Si 1.156 3.357 25.868", "Si 1.734 0.327 25.858", "Si -1.749 4.368 25.871", "C 2.314 6.711 25.253", "C 5.814 2.682 25.261", "C 2.906 3.691 25.262", "C 3.480 0.669 25.263", "C -0.006 4.701 25.254", "C 0.573 1.673 25.255", "C -2.914 5.704 25.245", "Si 2.318 6.712 23.354", "Si 5.813 2.683 23.358", "Si 2.905 3.691 23.359", "Si 3.483 0.669 23.359", "Si -0.005 4.700 23.357", "Si 0.576 1.675 23.354", "Si -2.913 5.705 23.349", "C 6.974 1.340 22.727", "C 3.483 5.370 22.726", "C 4.067 2.347 22.732", "C 0.575 6.378 22.727", "C 1.159 3.355 22.731", "C 1.740 0.333 22.726", "C -1.749 4.361 22.727", "Si 6.974 1.340 20.836", "Si 3.484 5.370 20.835", "Si 4.067 2.348 20.838", "Si 0.576 6.378 20.836", "Si 1.159 3.355 20.838", "Si 1.740 0.334 20.835", "Si -1.749 4.362 20.836", "C 4.648 4.026 20.215", "C 5.229 1.005 20.214", "C 1.739 5.034 20.214", "C -1.168 6.041 20.214", "C 2.322 2.013 20.215", "C -0.586 3.019 20.214", "C 4.066 7.049 20.214", "Si 4.649 4.027 18.319", "Si 5.231 1.005 18.319", "Si 1.741 5.035 18.319", "Si -1.166 6.042 18.318", "Si 2.323 2.013 18.319", "Si -0.584 3.020 18.319", "Si 4.068 7.049 18.318", "C 6.976 1.341 17.688", "C 3.487 5.370 17.688", "C 4.068 2.348 17.688", "C 0.579 6.378 17.688", "C 1.160 3.356 17.688", "C 1.742 0.334 17.688", "C -1.748 4.363 17.688", "Si 6.978 1.342 15.799", "Si 3.488 5.371 15.799", "Si 4.070 2.349 15.799", "Si 0.580 6.378 15.799", "Si 1.162 3.356 15.799", "Si 1.743 0.334 15.799", "Si -1.746 4.363 15.799", "C 2.325 6.714 15.175", "C 5.815 2.685 15.175", "C 2.907 3.692 15.175", "C 3.488 0.670 15.175", "C -0.001 4.699 15.175", "C 0.581 1.677 15.175", "C -2.909 5.707 15.175", "Si 2.325 6.714 13.281", "Si 5.814 2.685 13.281", "Si 2.906 3.692 13.281", "Si 3.488 0.670 13.281", "Si -0.002 4.700 13.281", "Si 0.580 1.678 13.281", "Si -2.910 5.707 13.281", "C 6.977 1.342 12.649", "C 3.488 5.371 12.649", "C 4.069 2.349 12.649", "C 0.580 6.379 12.649", "C 1.161 3.357 12.649", "C 1.743 0.335 12.649", "C -1.747 4.364 12.649", "Si 6.977 1.342 10.763", "Si 3.488 5.372 10.763", "Si 4.070 2.350 10.763", "Si 0.580 6.379 10.763", "Si 1.162 3.357 10.763", "Si 1.743 0.335 10.763", "Si -1.746 4.364 10.763", "C 4.651 4.029 10.135", "C 5.233 1.007 10.135", "C 1.743 5.036 10.135", "C -1.165 6.043 10.135", "C 2.325 2.014 10.135", "C -0.583 3.021 10.135", "C 4.070 7.051 10.135", "Si 4.653 4.029 8.246", "Si 5.234 1.007 8.246", "Si 1.745 5.037 8.246", "Si -1.163 6.044 8.246", "Si 2.326 2.015 8.246", "Si -0.582 3.022 8.246", "Si 0.000 0.000 8.246", "C 6.979 1.343 7.616", "C 3.489 5.372 7.616", "C 4.071 2.350 7.616", "C 0.582 6.380 7.616", "C 1.163 3.358 7.616", "C 1.745 0.336 7.616", "C -1.745 4.365 7.616", "H 6.979 1.343 6.516", "H 3.489 5.372 6.516", "H 4.071 2.350 6.516", "H 0.582 6.380 6.516", "H 1.163 3.358 6.516", "H 1.745 0.336 6.516", "H -1.745 4.365 6.516", "Si 2.573 0.730 38.640", "Si -1.918 4.709 34.199", "Si -1.182 3.222 40.631", "Si 5.139 0.748 40.095", "Si 1.075 5.121 44.798", "Si -3.069 6.796 43.092", "Si 3.061 0.283 35.655", "Si 4.075 5.127 45.480", "Si 0.892 3.169 38.464", "Si 5.266 2.321 45.052", "Si 4.109 0.319 43.062", "Si -0.133 2.641 43.525", "Si 6.073 0.122 36.012", "Si -0.462 2.526 35.673", "Si 2.625 5.677 38.612", "Si 2.252 5.537 33.491", "Si -2.921 5.691 40.311", "Si 0.502 1.628 33.076", "Si 3.614 3.055 34.087", "H 4.682 5.982 46.504", "H -0.033 5.369 45.731", "H 5.570 1.345 46.106", "O -1.741 6.458 39.526", "O 4.100 1.191 38.929", "O -1.751 4.516 32.596", "O 0.965 3.047 32.422", "O -1.465 6.824 43.209", "O 4.404 0.660 41.521", "O -0.219 3.766 39.460", "O 3.934 2.517 32.577", "O 2.614 6.568 34.655", "O 0.914 6.043 32.653", "O -2.343 4.307 40.899", "O 1.513 0.503 32.467", "O 0.262 2.735 37.065", "O 2.293 0.481 37.067", "O -1.512 2.813 44.337", "O 4.529 5.576 43.989", "O 0.376 1.120 43.645", "O 2.007 4.275 38.150", "O 3.480 5.522 32.423", "O -3.490 6.569 41.546", "O -0.333 3.020 41.976", "O 0.450 6.759 36.060", "O 4.531 3.593 45.716", "O -1.799 6.240 34.743", "O 2.338 4.068 34.195", "O -0.722 3.931 34.951", "O 4.854 3.954 34.622", "O 3.296 1.724 34.946", "O 1.051 6.227 43.601", "O 7.153 1.340 32.468", "O 2.467 5.239 45.605", "O 0.485 1.651 34.673", "O 6.330 1.823 40.152", "O 2.777 6.626 37.315", "O 4.284 1.660 43.942", "O 1.681 6.357 39.728", "O 1.557 1.873 39.159", "O 4.064 5.392 39.247", "O 6.299 1.721 35.931", "O 0.965 3.634 44.163"]}, "notes_on_the_results": {"warnings": ["The bands still bend where they're read, so that r²SCAN's shift changes by 0.13 eV across those layers.", "The doped cell has a partly filled band. So its step includes the band bending in 4H-SiC by any carriers that balance the dopant's charge, and isn't a change in the band offset.", "The cell's built-in field acts on any carriers that the dopant frees, so its values depend on the layers' thickness."]}, "run_times": ["r²SCAN relaxation in our DFT code, 34 runs (209 atoms): 86 to 1,395 s each on 16 vCPUs (AMD EPYC).", "search of the dopant's sites with the learned potential PET-MAD (209 atoms): 468 s on 16 vCPUs (Intel Xeon).", "r²SCAN single point in our DFT code, 23 runs (209 atoms): 41 to 393 s each on 16 vCPUs (AMD EPYC).", "r²SCAN single point in our DFT code, 2 runs (209 atoms): 327 to 482 s each on 32 vCPUs (AMD EPYC).", "HSE06 single point in our DFT code, 5 runs (209 atoms): 136 to 387 s each on 32 vCPUs (AMD EPYC).", "HSE06 single point in our DFT code, 4 runs (209 atoms): 263 to 558 s each on 60 vCPUs (Intel Xeon).", "HSE06 single point in our DFT code (209 atoms): 134 s on 16 vCPUs (AMD EPYC).", "r²SCAN band edges of a bulk crystal in our DFT code, 2 runs (8 atoms): 5 to 8 s each on 16 vCPUs (AMD EPYC).", "HSE06 band edges of a bulk crystal in our DFT code (8 atoms): 15 s on 16 vCPUs (AMD EPYC)."]}